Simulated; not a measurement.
{"formula": "TlCuPu2S4", "space_group": "Cmcm", "property": "magnetic ordering temperature, exchange couplings and magnons", "method": {"name": "r²SCAN fit to collinear orders' energies, with a classical Monte Carlo", "program": "The DFT code and UppASD 6.0.2", "known_error": "Our tests had too few crystals with such spins to give its error."}, "notes": ["The couplings are from the energies of collinear orders, with the relaxed crystal held. 17 runs were made, in cells of up to 32 atoms. The k-meshes have 32 to 80 points.", "The Curie–Weiss temperature is much rougher than an ordering temperature, and can have the wrong sign where couplings compete.", "With the same couplings, quantum spins S would have mean-field and Curie–Weiss temperatures (S + 1)/S times as large as these classical ones.", "The remaining notes are on the crystal's structure and ground state.", "A partly filled 5f shell has several states in r²SCAN, and a calculation can end in one that is up to 0.1 eV per atom above the lowest, with another gap and another ranking of the magnetic orders.", "r²SCAN puts the filled 5f levels of plutonium too high and the empty ones too low, so the real gap may be much wider than r²SCAN's.", "r²SCAN can choose the wrong magnetic order, or give one to a crystal that really has none."], "caution": "Some of these results are doubtful; see the notes after them.", "values": {"neel_temperature_K": null}, "structure": {"cell": {"a": 4.018, "b": 13.968, "c": 13.765}, "sites": [["Tl", "4c", 0, 0.1066, 0.25], ["Cu", "4c", 0, 0.8362, 0.25], ["Pu", "8f", 0, 0.3674, 0.0594], ["S", "4a", 0, 0, 0], ["S", "4c", 0, 0.4278, 0.25], ["S", "8f", 0, 0.2589, 0.6127]], "relaxed_in": "r²SCAN", "starting_structure": "a calculated one from the Alexandria database"}, "ground_state": {"method": "r²SCAN", "program": "dft", "energy_above_hull_meV_per_atom": 0, "magnetic_order": "antiferromagnetic"}, "notes_on_the_results": {"notes": ["The fit is too poor for any of the figures below to be given as a value. Such a misfit comes from couplings of more than two spins, from orbitals that are filled differently in different orders, or from longer couplings than could be fitted.", "They are fitted to E = −Σ J e·e over pairs of unit vectors, so a positive J favours parallel spins. There are 7 couplings, out to 7.3 Å, which take in those of longer bonds. Of the couplings, 5 are too small to tell from none, and taken as none. The fit has no separate term for one bond within that reach, at 7.05 Å, so its coupling is either missing or taken in by others. The model lacks a coupling between spins two steps apart along a row of neighbours, at 8.0 Å, which no order in a merely doubled cell can show. The fit misses the energies by 18 meV per spin, where those energies span 98 meV per spin. The spins are Pu 5.0 μB, by the orders' net moments. Spin–orbit coupling is left out, and the functional describes the f moments of Pu badly, so what follows may be far from the truth.", "The chief couplings in meV, each with the first atom's number of such neighbours: Pu–Pu +32.1 (1 at 5.25 Å), +13.1 (2 at 6.61 Å).", "All of one atom's couplings add up to: Pu +58.3 meV.", "In the model this order is stable against every small turn, so no spiral, canting or other order lies lower.", "In a classical Monte Carlo (UppASD) it orders at 6.4 K, against 226 K in mean field. Its couplings of over a twentieth of the strongest join the spins only into chains. The Monte Carlo's figure then rests on what little holds the order together, and on the shape of the sample that was simulated, so it isn't given as a value. Whether and where the real crystal orders would also depend on quantum fluctuations and on the anisotropy, which is left out. The Curie–Weiss temperature is +226 K for these classical spins.", "Magnons, by UppASD's linear spin-wave theory without anisotropy: their band is 47 meV wide, and a softer mode lies below the long waves, so no speed is given for them.", "The remaining notes are on the crystal's structure and ground state.", "The ground state's moments on plutonium are the spins alone, without the orbital moments that spin–orbit coupling brings. The real moments on plutonium, and their order, may be quite different, or they may vanish.", "The ground state's band edges weren't searched for again with spin–orbit coupling, so its gap with that may be too wide."]}, "run_times": {"this_property": ["r²SCAN single point, 17 runs (spin-polarised): from 77 s (16 atoms, 80 k-points) to 6.1 min (32 atoms, 40 k-points) on 16 vCPUs, summing to 49 min.", "UppASD, classical Heisenberg Monte Carlo temperature scan with the model's ground state and spin waves (8 spins and 12 couplings per cell, supercells of some thousands of spins): 27 s on 16 vCPUs (Intel Xeon).", "Together these used 13 vCPU-hours."]}}